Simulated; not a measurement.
{"formula": "Y3RuIn3Si2", "space_group": "P-62m", "property": "Mössbauer parameters", "of": {"nucleus": "99Ru"}, "method": {"name": "r²SCAN", "program": "dft", "known_error": "In our tests its isomer shifts missed 11 measured ones by 0.06 mm/s on average, of a range of 1.9."}, "notes": ["The parameters are for atoms at rest. Velocities are for the γ ray of 89.4 keV. The coupling is eQVzz, for the excited level's tabulated quadrupole moment Q of +231 mb (Stone, IAEA, INDC(NDS)-0833, 2021).", "The isomer shift is against Ru metal, from the density at the nucleus by a straight line that is fitted to the measured shifts of 11 sites. Four of those are complex ions, which we calculated in salts of our own choice. We haven't compared this nucleus's calculated couplings with measured ones.", "Spin–orbit coupling is left out, which can move the gradients at and beside In. In our tests it moved some heavy elements' by next to nothing, and Bi's in Bi₂Se₃ by over half."], "values": {"sites": {"Ru": {"isomer_shift_mm_per_s": -0.47, "quadrupole_coupling_mm_per_s": 0.42, "Vzz_1e21_V_per_m2": 5.45, "asymmetry": 0, "Vzz_axis": "along c"}}}, "structure": {"cell": {"a": 7.229, "c": 4.316}, "sites": [["Y", "3f", 0.4087, 0, 0], ["Ru", "1a", 0, 0, 0], ["In", "3g", 0.756, 0, 0.5], ["Si", "2d", "1/3", "2/3", 0.5]], "relaxed_in": "r²SCAN", "starting_structure": "a calculated one from the Alexandria database"}, "ground_state": {"method": "r²SCAN", "program": "dft", "energy_above_hull_meV_per_atom": 99, "magnetic_order": "none"}, "notes_on_the_results": {"notes": ["By Löwdin's projections, Ru's d orbitals hold 7.59 electrons, and dxy + dx²−y² − (dxz + dyz)/2 − dz² is +0.16, with z along the axis of Vzz. These counts move charge from anions to cations, so they compare only between sites with like neighbours, and to about 0.03 electron. A positive imbalance makes Vzz more positive, but uneven p orbitals, which aren't counted, often outweigh it."]}, "run_times": {"this_property": ["r²SCAN single point with electric field gradients (9 atoms, 2,736 k-points): 30 s on 16 vCPUs (Intel Xeon).", "r²SCAN single point with electric field gradients (9 atoms, 1,215 k-points): 54 s on 4 vCPUs (Intel Xeon).", "r²SCAN single point (9 atoms, 588 k-points): 46 s on 4 vCPUs (Intel Xeon).", "Together these used 15 vCPU-minutes."]}}